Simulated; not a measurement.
{"formula": "CaFe2Al10", "space_group": "Cmcm", "property": "magnetic ordering temperature, exchange couplings and magnons", "method": {"name": "r²SCAN linear response, with a classical Monte Carlo", "program": "The DFT code and UppASD 6.0.2"}, "notes": ["The spins are turned slightly, with all the electrons free to relax, and the energy is mapped on E = −Σ J e·e over pairs of unit vectors, so a positive J favours parallel spins.", "The model leaves out anisotropy, which can hold a collinear order against a small gain.", "The Curie–Weiss temperature is much rougher than an ordering temperature, and can have the wrong sign where couplings compete.", "A coupling's neighbours are the number of such pairs that an atom of its first site has, on average.", "The remaining notes are on the crystal's structure and ground state.", "r²SCAN can give a metal moments that are too large, or that the real one lacks, and can choose the wrong order."], "caution": "Some of these results are doubtful; see the notes after them.", "values": {"curie_temperature_K": null, "mean_field_temperature_K": null, "curie_weiss_temperature_K": 124, "model_keeps_the_order": false, "magnon_bandwidth_meV": null, "mean_spins_with_what_they_induce_μB": {"Fe": 0.93}, "chief_couplings": [{"pair": "Fe–Fe", "distance_Å": 4.45, "neighbours": 2, "J_meV": 2.3}, {"pair": "Fe–Fe", "distance_Å": 4.49, "neighbours": 2, "J_meV": -4.1}, {"pair": "Fe–Fe", "distance_Å": 5.08, "neighbours": 2, "J_meV": 9.8}, {"pair": "Fe–Fe", "distance_Å": 6.32, "neighbours": 4, "J_meV": 0.7}, {"pair": "Fe–Fe", "distance_Å": 6.75, "neighbours": 2, "J_meV": 4.0}, {"pair": "Fe–Fe", "distance_Å": 6.75, "neighbours": 2, "J_meV": -0.1}, {"pair": "Fe–Fe", "distance_Å": 8.11, "neighbours": 4, "J_meV": 0.8}, {"pair": "Fe–Fe", "distance_Å": 8.11, "neighbours": 4, "J_meV": 0.3}, {"pair": "Fe–Fe", "distance_Å": 8.9, "neighbours": 2, "J_meV": -1.6}]}, "structure": {"cell": {"a": 8.9, "b": 10.15, "c": 8.98}, "sites": [["Ca", "4c", 0, 0.1232, 0.25], ["Fe", "8d", 0.25, 0.25, 0], ["Al", "8e", 0.2295, 0, 0], ["Al", "8f", 0, 0.1615, 0.5973], ["Al", "8f", 0, 0.3766, 0.0502], ["Al", "8g", 0.1524, 0.6248, 0.25], ["Al", "8g", 0.2305, 0.3599, 0.25]], "relaxed_in": "r²SCAN", "starting_structure": "a calculated one from the Alexandria database"}, "ground_state": {"method": "r²SCAN", "program": "dft", "energy_above_hull_meV_per_atom": 0, "magnetic_order": "ferromagnetic", "kind_of_order_is_decided_in_this_method": false}, "notes_on_the_results": {"notes": ["In this calculation it is a metal.", "All of one atom's couplings add up to: Fe +32.2 meV. The model fades them out between 12 and 24 Å, and each sum is of the faded ones, though the chief couplings are given whole.", "Cooled in UppASD, the model ends in a spiral with a period of about 8.2 Å, 1.3 meV per spin below this order. That gain is 7.7% of the cooled state's energy. In that state the Fe–Fe pairs at 4.49 Å that are parallel in this order have a mean cosine of −1.00, and the Fe–Fe pairs at 6.75 Å that are parallel in this order have a mean cosine of +0.17.", "In a classical Monte Carlo (UppASD) the cooled state orders at 76 K, against 133 K in mean field. Since that state isn't the collinear order that was calculated, neither of its temperatures is given as a value. Couplings from small turns may not hold so far from the calculated order, so they suggest only that turning some spins would lower it. Moments this small change their size as they turn, which the model leaves out, so the temperatures may be wrong by a factor of two or more.", "The response is on a k-mesh of 216 points, with a smearing of 0.1 eV.", "A metal's distant couplings converge slowly. In our test on 142 metals of up to 16 atoms, by the force theorem, a k-mesh 1.5 times as fine, with the couplings faded out by 36 Å, changed the mean-field temperature by a median 1%. It changed those stiffnesses and magnon speeds that we would give as values by a median 3%, and one in ten by over 14%, and it reversed the order's stability against small turns in 9 of the metals.", "The remaining notes are on the crystal's structure and ground state.", "The magnetic order is undecided, since the lowest states are too close to rank with confidence."]}, "run_times": {"this_property": ["r²SCAN single point (26 atoms, 36 k-points, spin-polarised, light settings): 25 s on 4 vCPUs (AMD EPYC).", "r²SCAN single point with exchange couplings (26 atoms, 216 k-points, spin-polarised): 6.7 min on 16 vCPUs (Intel Xeon).", "UppASD, classical Heisenberg Monte Carlo temperature scan with the model's ground state (4 spins and 1,144 couplings per cell, supercells of some thousands of spins): 9.9 min on 2 vCPUs (Intel Xeon).", "Together these used 2.1 vCPU-hours."]}}